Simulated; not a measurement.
{"formula": "Ba2PdZn3Ge4", "space_group": "P-4m2", "property": "orbital make-up of the electronic states", "method": {"name": "r²SCAN, with Löwdin's projections of the states", "program": "our DFT code", "known_error": "In our tests on 61 crystals, our DFT code and VASP agreed within 0.05 eV on a centre and 1 point on a share nine times in ten, but another choice of orbitals often changes a share by 10 to 60% of itself, and typically moves a centre by 0.1 eV, or by 0.3 for an early metal's d and 0.7 for a metal's p."}, "notes": ["Our DFT code projects the states on free atoms' orbitals, made orthogonal by Löwdin's method, and our own script averages over energy, so counts and shares are approximate.", "A shell's centre is the mean energy of the middle 80% of its filled states, over all its element's atoms, and its marks are the means around their 10% and 90% points. Its count includes its share of the bonds, so a formally empty shell has one too.", "In our tests against measurement (in arXiv:1505.05245 and arXiv:2007.11150), r²SCAN put the d states of Zn and Cd 1.6 to 3.2 eV too high.", "Energies are from the Fermi level, and states are counted down to −12 eV, or −17 for Ba 5p, Zn 3d, Ge 4s and Ge 4p. A shell may have gaps between its marks, so its centre is a mean and needn't be a level. Weight in a distant band can pull a mark far out, and the centre too.", "Densities of states are of both spins, and are converged to about 5%, except beside narrow peaks and in dips. Those at the Fermi level are averaged over about 0.1 eV, so beside a steep edge they take in its tail.", "The rest of the states lies in shells that aren't named, such as most elements' outer s, or in no orbital, as between the atoms. Most metals' empty p shells aren't projected on, so their neighbours' counts and shares take in part of that weight.", "The empty d shell of Ba is projected on for the shares, and not for the counts.", "The d shell of Ba is wide enough to take in part of the neighbours' states, so its weight at the Fermi level can be too high.", "These states are calculated without spin–orbit coupling, which would split Ba 5p."], "structure": {"cell": {"a": 4.519, "c": 10.546}, "sites": [["Ba", "2g", 0, 0.5, 0.2488], ["Pd", "1a", 0, 0, 0], ["Zn", "1b", 0.5, 0.5, 0], ["Zn", "2g", 0, 0.5, 0.6288], ["Ge", "1c", 0.5, 0.5, 0.5], ["Ge", "1d", 0, 0, 0.5], ["Ge", "2g", 0, 0.5, 0.8792]], "relaxed_in": "r²SCAN", "starting_structure": "a calculated one from the Alexandria database"}, "values": {"filled_shells": {"Ba 5p": {"electrons_per_atom": 6.0, "centre_eV": -13.32, "lower_mark_eV": -13.5, "upper_mark_eV": -12.1}, "Pd 4d": {"electrons_per_atom": 9.4, "centre_eV": -3.01, "lower_mark_eV": -4.1, "upper_mark_eV": -1.5}, "Zn 3d": {"electrons_per_atom": 10.0, "centre_eV": -7.43, "lower_mark_eV": -7.7, "upper_mark_eV": -7.1}, "Ge 4s": {"electrons_per_atom": 1.7, "centre_eV": -8.24, "lower_mark_eV": -10.1, "upper_mark_eV": -3.2}, "Ge 4p": {"electrons_per_atom": 3.5, "centre_eV": -2.51, "lower_mark_eV": -6.5, "upper_mark_eV": -0.5}}, "states_at_the_fermi_level_per_eV_per_atom": 0.37, "mean_states_per_eV_per_atom_in_ranges_from_the_fermi_level": {"−1.5 to 0 eV": 0.47, "−0.3 to 0 eV": 0.5, "0 to 0.3 eV": 0.28, "0 to 1.5 eV": 0.25}, "shares_at_the_fermi_level_percent": {"Ge 4p": 53, "Ba 5d": 21, "Pd 4d": 11, "Ge 4s": 4, "Zn 3d": 1, "the rest": 10}, "states_at_the_fermi_level_per_eV_per_atom_of_its_element": {"Ba 5d": 0.38, "Pd 4d": 0.39, "Zn 3d": 0.014, "Ge 4s": 0.04, "Ge 4p": 0.48}}, "ground_state": {"method": "r²SCAN", "program": "our DFT code", "energy_above_hull_meV_per_atom": 63, "magnetic_order": "none"}, "notes_on_the_results": {"notes": ["Within 1.5 eV of the Fermi level the density of states, per eV and atom and averaged over about 0.1 eV, is highest (0.62) at the lower end of that range. Within 1.5 eV of the Fermi level it is lowest (0.17) at the upper end of that range."]}, "run_times": {"this_property": ["Our DFT code, r²SCAN single point with density of states, 2 runs (10 atoms, 256 k-points, 1,575-point k-mesh for the density of states): 24 to 33 s each on 16 vCPUs (AMD EPYC).", "Of these, the runs added for the analysis of the shells (methods run: r²SCAN) used 8.8 vCPU-minutes.", "Of these, the runs added for the analysis of the Fermi level (methods run: r²SCAN) used 6.4 vCPU-minutes.", "A calculation may also rest on runs that weren't added for it."]}}